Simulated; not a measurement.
{"formula": "TaCoAl", "space_group": "P-62m", "property": "magnetic moments under pressure", "method": {"name": "r²SCAN, from cells of slightly less and more volume with the shape and atoms relaxed, at 0 K", "program": "dft", "known_error": "In our tests of r²SCAN on three strongly magnetic metals, the net moment's fall with pressure was within 12% of the measured one in two of them, but three times too small in YFe₂, and in 29 crystals whose d ln m/d ln V was 1 or more, another meta-GGA found no magnetic order in half, and typically differed by a factor of two in the rest."}, "notes": ["The values leave out spin–orbit coupling.", "The remaining notes are on the crystal's structure and ground state.", "r²SCAN puts the magnetic metals Cr, Fe and Co too low in energy beside many of their compounds, so one that has been made can seem unstable, most of all where that element is among its competing phases.", "r²SCAN can give a metal moments that are too large, or that the real one lacks, and can choose the wrong order."], "values": {"log_moment_slope_with_log_volume": 1.05, "hydrostatic_bulk_modulus_GPa": 198}, "structure": {"cell": {"a": 6.939, "c": 3.054}, "sites": [["Ta", "3f", 0.3908, 0, 0], ["Co", "1a", 0, 0, 0], ["Co", "2d", "1/3", "2/3", 0.5], ["Al", "3g", 0.7321, 0, 0.5]], "relaxed_in": "r²SCAN", "starting_structure": "a calculated one from the Alexandria database"}, "ground_state": {"method": "r²SCAN", "program": "dft", "energy_above_hull_meV_per_atom": 109, "magnetic_order": "ferromagnetic"}, "notes_on_the_results": {"notes": ["With 2% less and more volume (steps of 0.02 in ln V), and the shape and atoms relaxed, in the same magnetic order, the pressure changes by +4.12 and −3.79 GPa, which is a bulk modulus of 198 GPa. Each 1% of volume changes a by 0.33% and c by 0.35%.", "The integral of the spin density's size, which is 0.45 μB per atom, changes by −2.05% when squeezed and by +2.15% when stretched, so d ln m/d ln V is 1.05. The net moment changes by −0.002 and +0.001 μB per formula unit."]}, "run_times": {"this_property": ["r²SCAN relaxation in a fixed cell, 5 runs (9 atoms, 784 k-points, spin-polarised): from 19 s (1 step) to 41 s (4 steps) on 16 vCPUs, summing to 2.2 min."]}}